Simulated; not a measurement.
{"formula": "Zr3Si2", "space_group": "P4/mbm", "property": "orbital make-up of the electronic states", "method": {"name": "r²SCAN, with Löwdin's projections of the states", "program": "our DFT code", "known_error": "In our tests on 61 crystals, our DFT code and VASP agreed within 0.05 eV on a centre and 1 point on a share nine times in ten, but another choice of orbitals often changes a share by 10 to 60% of itself, and typically moves a centre by 0.1 eV, or by 0.3 for an early metal's d and 0.7 for a metal's p."}, "notes": ["Our DFT code projects the states on free atoms' orbitals, made orthogonal by Löwdin's method, and our own script averages over energy, so counts and shares are approximate.", "A shell's centre is the mean energy of the middle 80% of its filled states, over all its element's atoms, and its marks are the means around their 10% and 90% points. Its count includes its share of the bonds, so a formally empty shell has one too.", "Energies are from the Fermi level, and states are counted down to −17 eV. A shell may have gaps between its marks, so its centre is a mean and needn't be a level. Weight in a distant band can pull a mark far out, and the centre too.", "Densities of states are of both spins, and are converged to about 5%, except beside narrow peaks and in dips. Those at the Fermi level are averaged over about 0.1 eV, so beside a steep edge they take in its tail.", "The rest of the states lies in shells that aren't named, such as most elements' outer s, or in no orbital, as between the atoms. Most metals' empty p shells aren't projected on, so their neighbours' counts and shares take in part of that weight."], "values": {"filled_shells": {"Zr 4d": {"electrons_per_atom": 3.2, "centre_eV": -1.72, "lower_mark_eV": -5.2, "upper_mark_eV": -0.3}, "Si 3p": {"electrons_per_atom": 3.0, "centre_eV": -2.92, "lower_mark_eV": -5.5, "upper_mark_eV": -1.2}}, "states_at_the_fermi_level_per_eV_per_atom": 0.76, "mean_states_per_eV_per_atom_in_ranges_from_the_fermi_level": {"−1.5 to 0 eV": 0.82, "−0.3 to 0 eV": 0.89, "0 to 0.3 eV": 0.59, "0 to 1.5 eV": 0.4}, "shares_at_the_fermi_level_percent": {"Zr 4d": 82, "Si 3p": 8, "the rest": 11}, "states_at_the_fermi_level_per_eV_per_atom_of_its_element": {"Zr 4d": 1.04, "Si 3p": 0.15}}, "structure": {"cell": {"a": 7.106, "c": 3.707}, "sites": [["Zr", "2a", 0, 0, 0], ["Zr", "4h", 0.1739, 0.6739, 0.5], ["Si", "4g", 0.3781, 0.8781, 0]], "relaxed_in": "r²SCAN", "starting_structure": "a calculated one from the Materials Project"}, "ground_state": {"method": "r²SCAN", "program": "our DFT code", "energy_above_hull_meV_per_atom": 0, "magnetic_order": "none"}, "notes_on_the_results": {"notes": ["Within 1.5 eV of the Fermi level the density of states, per eV and atom and averaged over about 0.1 eV, is highest (1.24) at −1.00 eV. It stays above half of that from −1.33 to +0.13 eV. Within 1.5 eV of the Fermi level it is lowest (0.20) at +0.95 eV."]}, "run_times": {"this_property": ["Our DFT code, r²SCAN single point with density of states (10 atoms, 250 k-points, 1,800-point k-mesh for the density of states): 13 s on 16 vCPUs (AMD EPYC)."]}}